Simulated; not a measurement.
{"formula": "Li2TlPSe4", "space_group": "I-42m", "property": "band gap under pressure", "method": {"name": "r²SCAN+rVV10, from cells of slightly less and more volume with the shape and atoms relaxed, at 0 K", "program": "dft", "known_error": "In our tests of r²SCAN on nine mostly stiff crystals without moments, the gap's dE/d ln V was on average 1.0 eV from the measured one and its dE/dP 7 meV per GPa, though a soft crystal's error per GPa can be many times that."}, "notes": ["The slopes leave out spin–orbit coupling, which can change them.", "The remaining notes are on the crystal's structure and ground state.", "The gap in r²SCAN+rVV10 is typically 20 to 30% too narrow, by our tests."], "caution": "Some of these results are doubtful; see the notes after them.", "structure": {"cell": {"a": 6.859, "c": 8.232}, "sites": [["Li", "4d", 0, 0.5, 0.25], ["Tl", "2a", 0, 0, 0], ["P", "2b", 0, 0, 0.5], ["Se", "8i", 0.1898, 0.1898, 0.3504]], "relaxed_in": "r²SCAN+rVV10", "starting_structure": "a calculated one from the Alexandria database"}, "values": {"gap_slope_with_pressure_meV_per_GPa": -6.5, "gap_slope_with_log_volume_eV": 0.19, "least_direct_gap_slope_with_log_volume_eV": 0.96, "hydrostatic_bulk_modulus_GPa": 28.7}, "ground_state": {"method": "r²SCAN+rVV10", "program": "dft", "energy_above_hull_meV_per_atom": 6, "band_gap_eV": 1.55, "band_gap_with_spin_orbit_eV": 1.55, "magnetic_order": "none"}, "notes_on_the_results": {"notes": ["With 2% less and more volume (steps of 0.02 in ln V), and the shape and atoms relaxed, the pressure changes by +0.59 and −0.56 GPa, which is a bulk modulus of 28.7 GPa. Each 1% of volume changes a by 0.20% and c by 0.60%.", "The r²SCAN+rVV10 gap changes by −1 meV when squeezed and by +7 meV when stretched, so dE/d ln V is 0.19 eV and dE/dP is −6.5 meV per GPa. The two sides differ, so that slope is rough.", "The least direct gap changes by −18 meV when squeezed and by +21 meV when stretched, so its dE/d ln V is 0.96 eV and its dE/dP is −33.6 meV per GPa.", "A slope of under 1 eV in the volume is within the method's error, so even its sign is unsure."]}, "run_times": {"this_property": ["r²SCAN+rVV10 relaxation in a fixed cell, 5 runs (8 atoms, 192 k-points): from 6 s (1 step) to 17 s (4 steps) on 16 vCPUs (Intel Xeon), summing to 50 s.", "r²SCAN+rVV10 single point with band energies, 3 runs (8 atoms, 75 k-points, bands at 39 k-points): 46 to 49 s each on 4 vCPUs (Intel Xeon), summing to 2.4 min.", "Together these used 23 vCPU-minutes."]}}